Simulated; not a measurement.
{"material": "amorphous SiO₂/largely crystalline HfO₂ with an oxide layer of 75% Pm and 25% Sn", "family": "dipole layers between amorphous silica and largely crystalline hafnia", "design": {"dopant": "Sn", "codopant": "Pm", "share": 75}, "added_cations_1e14_per_cm2": {"Pm": 5.44, "Sn": 1.81}, "method": "Learned potentials made this structure. NEP89 quenched the two films, and PET-MAD relaxed them, and then, with every mass set to 25 u, melted the middle of the stack at 5000 K, held it at 3200 K for 4.5 ps, cooled it to 1400 K in 9 ps and then to 100 K, and relaxed it. r²SCAN in our DFT code at 500 eV (PAW, Γ point, dipole correction) then relaxed it for up to 12 steps, towards 0.12 eV/Å. Atoms tagged 0 stayed where the potentials put them, and those tagged 2 moved as one body. The undoped stacks' and crystalline oxides' values were calculated beforehand in our DFT code, with the same PAW files. A threshold shift is the vacuum step of a blank, which is the same stack with a layer of HfO₂, less this stack's. The learned potential is poor for open 4f shells, so it melted La in place of Pm, and only the DFT relaxation tells the two apart. There Pm is trivalent, with its 4f electrons held in the core, so their levels are left out of the gap.", "check_against_measurements": "This method missed its check: for six elements, differences between mean shifts were 0.32 V off, where 0.25 was allowed and predicting no change gives 0.44. That supports a large change's direction, and not its size. The other quantities are unchecked. No measured shift was compared for Pm. No measured shift was compared for Sn.", "limits": "There is no silicon channel, gate metal or fixed charge, and the layer was put at the interface by hand. The potentials have no explicit long-range electrostatics. PET-MAD's energies favour large dipoles more than r²SCAN's do, so it probably exaggerates differences between layers. The slab's free faces can set its gap. The melt's height is fixed by an assumed volume for each oxide, which the added thickness mostly repeats.", "note": "This is one small glass. Its step scatters from glass to glass by 0.6 to 1.2 V, depending on the layer, so only the mean of many is a prediction. A state's shares are as our DFT code divides it among the atoms, and another division would give other shares.", "caution": "Some of these results are doubtful; see the notes after them.", "zero_of_the_shifts": "The blank only adds HfO₂ to HfO₂, which should shift nothing, yet its vacuum step lies 0.26 ± 0.05 V from that of the stack with no layer, for an unknown cause. So the zero of these shifts is unsure by about that much, and those from the blank were mostly more negative than the measured ones.", "threshold_shift_of_all_cells_V": {"mean": -0.425, "standard_error": 0.08, "cells": 123, "mean_from_the_stack_with_no_layer": -0.168}, "r2SCAN": {"vacuum_step_hafnia_less_silica_eV": -1.028, "slab_gap_eV": 3.972, "highest_filled_state_shares": {"O": 0.95, "Si": 0.0, "Hf": 0.03, "Pm": 0.0, "Sn": 0.01}, "lowest_empty_state_shares": {"O": 0.6, "Si": 0.01, "Hf": 0.08, "Pm": 0.05, "Sn": 0.25}, "threshold_shift_V": -0.59, "largest_force_left_eV_per_angstrom": 0.326, "dopants": {"Pm": {"effective_coordination_number": 5.56, "oxygen_bond_angstrom": 2.39, "share_of_its_oxygens_on_Si": 0.25, "share_of_its_oxygens_on_Hf": 0.62}, "Sn": {"effective_coordination_number": 5.1, "oxygen_bond_angstrom": 2.057, "share_of_its_oxygens_on_Si": 0.2, "share_of_its_oxygens_on_Hf": 0.5}}, "Si_O_Si_bridges": 45, "oxygens_on_one_Si": 6, "O_O_bonds": 0}, "structure_from_the_learned_potentials": {"cell_angstrom": [10.5, 10.5, 29.0], "elements": "O O O O Si O Si O O O O O Si O O Si Si Si O Si Si O O O Si O Si O O Si O O O Si O O O O O Si Si O O Si O O O O O Si Si O O O O O O Si Si O Si O O O Si Si O O Si O O Si O O Hf Hf O O O O O O O O O Hf Hf O Hf O Hf Hf Hf Hf O O Hf O Hf O O O O O O O O Hf Hf O Hf Hf Hf O O O Hf O O O O O O Hf O Hf O O O O O O Hf Hf O O O Hf O O O O Hf Hf Pm Pm O Sn Pm O O Pm O O O O Pm Sn Pm O O O O O O", "tags": "101100001101111010111001000011101101111100010001011101000000111001010010112112121122211212111222212212111212222211222221211211111212212111122212111111111111111111111", "positions_angstrom": [[3.96, 7.411, 10.587], [8.443, 6.073, 7.676], [7.345, 9.357, 14.922], [5.12, 10.233, 11.788], [9.724, 2.888, 8.158], [2.887, 0.908, 7.862], [4.263, 3.494, 6.83], [10.034, 6.24, 5.666], [1.034, 9.138, 9.816], [0.299, 0.528, 11.491], [4.219, 4.968, 6.163], [9.905, 6.612, 10.202], [3.305, 1.866, 9.12], [5.274, 5.394, 9.613], [1.017, 6.013, 12.27], [7.697, 0.242, 5.687], [0.417, 1.963, 10.649], [8.454, 5.959, 6.043], [6.877, 1.519, 11.199], [2.389, 5.148, 12.051], [4.593, 7.096, 12.07], [3.634, 6.554, 8.025], [2.22, 6.694, 5.861], [2.734, 5.163, 10.419], [1.938, 1.7, 6.776], [7.77, 4.581, 5.453], [6.352, 8.117, 5.947], [4.83, 7.526, 5.803], [7.811, 5.224, 10.075], [5.814, 0.473, 10.554], [6.12, 6.56, 11.824], [3.028, 2.708, 6.074], [8.911, 8.855, 8.914], [9.075, 5.634, 9.152], [8.655, 2.882, 6.97], [9.715, 1.918, 9.492], [3.712, 0.206, 14.028], [0.144, 3.127, 11.685], [1.99, 2.02, 10.074], [6.762, 2.671, 12.329], [7.491, 9.409, 8.33], [9.236, 10.458, 5.244], [0.541, 7.594, 7.761], [1.02, 9.584, 11.366], [6.641, 9.567, 5.215], [3.904, 3.24, 8.422], [10.012, 4.357, 8.792], [6.605, 9.946, 9.589], [6.643, 8.289, 7.53], [3.82, 6.109, 9.58], [6.384, 5.305, 10.779], [2.51, 9.632, 11.947], [7.672, 0.173, 7.322], [0.089, 8.472, 12.124], [0.144, 10.117, 7.529], [0.609, 8.67, 5.36], [5.844, 3.1, 6.659], [0.024, 8.908, 8.609], [0.727, 7.261, 6.161], [7.322, 1.73, 5.135], [10.179, 6.873, 11.827], [4.796, 3.681, 18.215], [4.453, 8.28, 13.136], [1.306, 0.767, 5.604], [0.179, 10.134, 5.898], [3.92, 9.781, 12.754], [0.671, 2.4, 7.577], [8.98, 6.58, 12.833], [3.73, 6.478, 6.427], [7.495, 7.1, 5.401], [4.596, 1.235, 9.829], [7.357, 3.101, 6.042], [9.449, 8.233, 16.24], [7.666, 3.892, 18.088], [7.456, 7.12, 23.437], [1.037, 3.605, 19.784], [2.368, 8.948, 19.941], [8.603, 1.871, 23.864], [5.017, 1.92, 20.182], [8.93, 3.622, 22.052], [5.16, 0.138, 18.33], [10.347, 8.807, 20.106], [3.353, 5.367, 23.862], [0.956, 3.618, 21.859], [0.916, 8.87, 23.817], [1.14, 0.106, 19.598], [2.57, 0.173, 15.674], [8.605, 8.869, 23.865], [6.341, 3.628, 19.694], [6.204, 3.623, 21.852], [3.856, 8.894, 18.449], [3.942, 1.802, 18.281], [1.264, 7.161, 19.759], [7.456, 3.621, 23.438], [3.359, 8.874, 23.861], [6.163, 8.872, 23.806], [4.795, 8.873, 22.331], [8.149, 2.974, 13.144], [10.047, 8.871, 22.342], [3.358, 1.871, 23.861], [3.128, 5.214, 16.392], [3.675, 3.621, 22.044], [7.842, 6.952, 18.108], [1.415, 9.044, 15.366], [10.336, 10.376, 18.073], [3.679, 7.121, 22.052], [5.06, 5.41, 20.133], [4.795, 1.873, 22.331], [7.458, 0.12, 23.438], [0.914, 1.872, 23.819], [10.046, 1.872, 22.344], [2.208, 3.619, 23.441], [6.556, 0.052, 19.789], [7.639, 10.144, 17.767], [8.928, 7.124, 22.046], [6.158, 5.372, 23.809], [2.208, 7.121, 23.442], [6.205, 7.119, 21.85], [0.957, 7.124, 21.858], [7.593, 5.352, 20.147], [3.678, 0.124, 22.045], [10.327, 5.383, 20.276], [2.564, 0.018, 17.93], [2.213, 0.12, 23.443], [10.394, 3.851, 18.182], [6.465, 7.088, 19.74], [9.91, 5.391, 15.304], [10.391, 1.824, 20.169], [7.496, 1.815, 19.731], [0.911, 5.375, 23.81], [5.114, 7.167, 18.175], [8.601, 5.374, 23.861], [4.792, 5.37, 22.333], [3.851, 5.555, 18.237], [6.162, 1.874, 23.805], [4.341, 9.349, 16.367], [10.434, 6.939, 18.256], [8.973, 5.335, 18.679], [5.086, 8.839, 20.169], [8.931, 0.121, 22.052], [0.957, 0.12, 21.862], [6.206, 0.12, 21.852], [9.088, 8.681, 18.304], [10.042, 5.374, 22.337], [8.982, 1.894, 17.942], [8.01, 6.596, 14.915], [6.128, 3.975, 11.63], [6.182, 10.156, 16.273], [9.777, 10.058, 14.882], [2.333, 3.908, 13.104], [6.469, 4.627, 15.186], [1.081, 6.856, 16.096], [2.553, 7.306, 18.061], [1.0, 1.21, 14.939], [6.214, 1.66, 16.362], [2.308, 5.233, 19.532], [0.032, 3.325, 13.912], [7.211, 2.802, 15.054], [4.054, 3.745, 14.851], [3.389, 2.027, 16.344], [8.954, 1.966, 15.517], [7.662, 8.816, 19.905], [3.717, 5.886, 12.728], [2.302, 2.062, 19.4], [5.778, 2.327, 13.6]]}, "structure_after_r2SCAN": {"cell_angstrom": [10.5, 10.5, 29.0], "elements": "O O O O Si O Si O O O O O Si O O Si Si Si O Si Si O O O Si O Si O O Si O O O Si O O O O O Si Si O O Si O O O O O Si Si O O O O O O Si Si O Si O O O Si Si O O Si O O Si O O Hf Hf O O O O O O O O O Hf Hf O Hf O Hf Hf Hf Hf O O Hf O Hf O O O O O O O O Hf Hf O Hf Hf Hf O O O Hf O O O O O O Hf O Hf O O O O O O Hf Hf O O O Hf O O O O Hf Hf Pm Pm O Sn Pm O O Pm O O O O Pm Sn Pm O O O O O O", "tags": "101100001101111010111001000011101101111100010001011101000000111001010010112112121122211212111222212212111212222211222221211211111212212111122212111111111111111111111", "positions_angstrom": [[3.949, 7.364, 10.56], [8.443, 6.073, 7.676], [7.436, 9.052, 14.327], [5.269, 10.128, 11.707], [9.724, 2.888, 8.158], [2.887, 0.908, 7.862], [4.263, 3.494, 6.83], [10.034, 6.24, 5.666], [1.076, 9.128, 9.759], [0.295, 0.507, 11.454], [4.219, 4.968, 6.163], [9.972, 6.618, 10.152], [3.316, 1.862, 9.126], [5.279, 5.383, 9.582], [1.098, 6.085, 12.264], [7.697, 0.242, 5.687], [0.405, 1.953, 10.611], [8.454, 5.959, 6.043], [6.994, 1.535, 11.12], [2.367, 5.09, 11.94], [4.572, 7.026, 12.034], [3.634, 6.554, 8.025], [2.22, 6.694, 5.861], [2.685, 5.137, 10.316], [1.938, 1.7, 6.776], [7.77, 4.581, 5.453], [6.352, 8.117, 5.947], [4.83, 7.526, 5.803], [7.827, 5.268, 10.076], [5.883, 0.508, 10.527], [6.115, 6.524, 11.82], [3.028, 2.708, 6.074], [8.913, 8.855, 8.922], [9.088, 5.64, 9.141], [8.655, 2.882, 6.97], [9.706, 1.885, 9.456], [3.73, 0.326, 13.703], [0.073, 3.118, 11.611], [1.987, 2.005, 10.065], [6.897, 2.703, 12.255], [7.491, 9.409, 8.33], [9.236, 10.458, 5.244], [0.541, 7.594, 7.761], [1.069, 9.598, 11.283], [6.641, 9.567, 5.215], [3.904, 3.24, 8.422], [10.012, 4.357, 8.792], [6.611, 9.966, 9.549], [6.643, 8.289, 7.53], [3.817, 6.081, 9.549], [6.384, 5.29, 10.751], [2.591, 9.65, 11.718], [7.672, 0.173, 7.322], [0.108, 8.503, 12.057], [0.144, 10.117, 7.529], [0.609, 8.67, 5.36], [5.844, 3.1, 6.659], [0.024, 8.908, 8.609], [0.727, 7.261, 6.161], [7.322, 1.73, 5.135], [10.233, 6.874, 11.764], [5.026, 3.384, 17.434], [4.351, 8.237, 13.043], [1.306, 0.767, 5.604], [0.179, 10.134, 5.898], [3.974, 9.751, 12.56], [0.671, 2.4, 7.577], [9.051, 6.555, 12.751], [3.73, 6.478, 6.427], [7.495, 7.1, 5.401], [4.603, 1.261, 9.88], [7.357, 3.101, 6.042], [9.637, 7.965, 15.5], [7.891, 3.413, 17.026], [7.762, 6.74, 22.598], [1.34, 3.245, 18.96], [2.648, 8.558, 19.188], [8.91, 1.49, 23.026], [5.33, 1.588, 19.368], [9.236, 3.241, 21.213], [5.387, -0.278, 17.654], [10.624, 8.441, 19.306], [3.659, 4.986, 23.024], [1.262, 3.237, 21.021], [1.223, 8.489, 22.979], [1.448, -0.253, 18.857], [2.437, 0.034, 15.201], [8.911, 8.488, 23.027], [6.624, 3.274, 18.845], [6.51, 3.242, 21.014], [4.122, 8.511, 17.683], [4.248, 1.47, 17.525], [1.524, 6.786, 18.94], [7.762, 3.24, 22.6], [3.665, 8.493, 23.023], [6.469, 8.491, 22.968], [5.101, 8.492, 21.493], [8.202, 3.213, 13.065], [10.353, 8.49, 21.504], [3.664, 1.49, 23.022], [3.123, 4.952, 15.657], [3.981, 3.24, 21.206], [8.073, 6.64, 17.19], [1.517, 8.833, 14.667], [10.643, 10.016, 17.295], [3.986, 6.74, 21.213], [5.37, 5.056, 19.331], [5.101, 1.492, 21.493], [7.765, -0.261, 22.6], [1.22, 1.491, 22.981], [10.353, 1.491, 21.505], [2.515, 3.238, 22.603], [6.862, -0.316, 18.994], [7.913, 9.888, 17.018], [9.234, 6.743, 21.208], [6.465, 4.991, 22.97], [2.515, 6.74, 22.604], [6.512, 6.738, 21.012], [1.264, 6.743, 21.02], [7.906, 4.914, 19.058], [3.985, -0.257, 21.206], [10.591, 4.998, 19.365], [2.823, -0.3, 17.25], [2.52, -0.26, 22.605], [10.692, 3.338, 17.328], [6.751, 6.67, 18.888], [9.734, 5.033, 15.342], [10.672, 1.446, 19.355], [7.795, 1.482, 18.938], [1.217, 4.994, 22.972], [5.36, 6.802, 17.351], [8.907, 4.993, 23.023], [5.098, 4.99, 21.495], [4.071, 5.218, 17.372], [6.469, 1.493, 22.967], [4.535, 9.044, 15.674], [10.686, 6.633, 17.429], [9.349, 4.933, 17.525], [5.392, 8.422, 19.368], [9.238, -0.26, 21.214], [1.263, -0.261, 21.024], [6.512, -0.261, 21.014], [9.35, 8.355, 17.539], [10.349, 4.993, 21.499], [9.338, 1.439, 17.304], [7.914, 6.467, 14.673], [6.112, 3.929, 11.544], [6.306, 9.964, 15.619], [9.774, 9.753, 14.196], [2.254, 3.788, 12.882], [6.286, 4.593, 14.891], [1.254, 6.686, 15.352], [2.752, 7.008, 17.221], [0.838, 0.999, 14.552], [6.038, 1.415, 15.964], [2.591, 4.89, 18.715], [-0.07, 3.086, 13.823], [7.221, 2.844, 15.071], [4.062, 3.425, 14.278], [3.251, 1.915, 15.815], [8.811, 1.561, 15.015], [7.943, 8.421, 19.094], [3.726, 5.76, 12.631], [2.626, 1.701, 18.736], [5.941, 2.196, 13.459]]}, "notes_on_the_results": {"known_limit": "Where our DFT code holds a lanthanide's 4f shell in the core, it uses pslibrary's PAW files with an added f projector. That projector was set by agreement with VASP, so a repeat in VASP isn't wholly independent. "}, "run_times": ["melt and quench of 2 cells with the learned potential PET-MAD, 64 runs (165 atoms): 2,199 to 6,314 s each on 4 vCPUs (AMD EPYC, Intel Xeon).", "r²SCAN relaxation in our DFT code, 126 runs (165 atoms): 157 to 1,215 s each on 16 vCPUs (AMD EPYC, Intel Xeon).", "HSE06 single point in our DFT code, 4 runs (165 atoms): 413 to 1,012 s each on 16 vCPUs (AMD EPYC, Intel Xeon)."]}